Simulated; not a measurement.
{"step": "SiBrCl* → SiCl* + Br*", "face": "TiSi(210)", "about": "Part of a network of reactions for the thermal atomic layer deposition of TiSi on itself. The slab was cut from the crystal at rev-vdW-DF2's lattice (a = 6.520, b = 3.632, c = 4.994 Å), and is 8.2 Å thick, with its lowest 56% of atoms held and Si outermost. In rev-vdW-DF2 it had the lowest surface energy of 38 endings of 9 low-index faces that aren't polar, each in its smallest cell, at chemical potentials midway between those of the film's equilibria with its two neighbouring solids. In rev-vdW-DF2's tests of this slab with Cl, CO and an adatom, a finer k-mesh than the energies' moved an energy of adsorption by up to 0.005 eV (0.3%), a wider cell (where the site was the same) by 0.006 eV (0.4%), and more held layers by 0.03 eV (1.6%), where the percentages are of those energies' mean size.", "method": "Plane-wave PAW DFT in our DFT code. rev-vdW-DF2 made the structures and vibrations, from starts that learned potentials proposed, and r²SCAN+rVV10, optB88-vdW and RPBE are single points on those structures. optB88-vdW is close kin to rev-vdW-DF2, so their agreement shows little, and RPBE has no dispersion, so it binds large fragments too weakly. A star marks what is adsorbed. Each fragment is alone in its cell on a clean face, where a film that grows is crowded and rough. Energies are electronic, with no zero-point energy unless they say so. The slab is Ti32Si32, with its lowest 36 atoms held, in a cell of 0.97 nm² by 25 Å, with a dipole correction. Its k-mesh is 2×2 shifted for structures and 3×3 shifted for energies, which are extrapolated from a Gaussian smearing of 0.2 eV. Each energy had a search for lower electronic states. rev-vdW-DF2's also tested for a magnet, and the other methods have spin only where it found one. Wavenumbers are with the slab held still, so by the reduced mass the stretch of a bond to one of its atoms is too low, by up to about half where that atom is much the lighter. Reactants and products are each at their lowest found, and apart, from runs that aren't among those timed here. Atoms count as bonded within 1.22 times the sum of their covalent radii plus 0.1 Å, and hollows of different stacking aren't told apart.", "search": "The learned potential PET-MAD began 18 scans and 40 guesses with the bonds half made, and refined the lowest, which it also tried at 24 other places. Another learned potential climbed from 32 copies of the lowest tops. DFT tried 4 of the lowest paths, and a lower one may exist. Moves between sites and conformers are taken to be faster than the step. One calculator jumped between all these structures, which is the likely cause of any warning on its trajectory's energy.", "known_errors": ["Against 15 barriers of small molecules on Ru, Rh, Ir and NiAl, derived from measurements (three are those of functionals that match molecular beams, one of them RPBE), the mean absolute error was 0.41 eV (46% of the mean size) in rev-vdW-DF2, 0.50 (55%) in r²SCAN+rVV10, 0.35 (39%) in optB88-vdW and 0.16 (18%) in RPBE. On average rev-vdW-DF2 put the 7 from the gas 0.56 eV (77%) too low, the 5 splittings on the surface 0.29 eV (31%) too low and the 3 recombinations 0.28 eV (22%) too high. In rev-vdW-DF2, 29 differences between them of over 0.2 eV (0.87 on average) were 58% off, and 86% had the right sign. So rev-vdW-DF2 missed our pass mark (0.2 eV and 25%, with differences under 50% off and 85% right in sign). RPBE met it. Trends between faces are barely tested. No measured case had a halogen, a precursor or a large ligand, or was on Mo or a silicide.", "A random 162 steps were searched again on PET-MAD alone, about three times as hard and from another seed. In rev-vdW-DF2 its top was over 0.1 eV lower (about 14% of a typical barrier) in 24, and that much higher in 11. Only 10 of the lower ones were converged saddles that lead to the products, and those were at most 0.5 eV lower.", "As a test of the program alone, VASP made r²SCAN+rVV10 single points on the same structures for 1099 steps of smaller fragments without spin. Its barriers differed from our DFT code's by a mean 0.004 eV (0.6% of their mean size), and by at most 0.03."], "outcome": "The top is a saddle that was converged on DFT's forces, with a negative curvature along its mode. DFT relaxations from its two sides gave the structures before and after it. Those could stop at 0.05 eV/Å, so either may be a shelf and no true minimum.", "top_above_the_reactants_eV": {"rev-vdW-DF2": 0.12, "r²SCAN+rVV10": 0.19, "optB88-vdW": 0.08, "RPBE": 0.15, "range": "0.11 eV, 81% of their mean size (0.11 eV without RPBE)"}, "reaction_energy_eV": {"rev-vdW-DF2": 0.03, "r²SCAN+rVV10": 0.04, "optB88-vdW": -0.03, "RPBE": -0.04, "range": "0.08 eV, of values near zero (0.07 eV without RPBE)", "signs": "differ, but only by RPBE's"}, "rates": {"about": "By transition-state theory, at kT/h over the highest in free energy of the top and the two sides, with no tunnelling, diffusion or count of equivalent paths. Where two fragments meet, a constant is per site, and is to be multiplied by both coverages. The adsorbate's atoms vibrate harmonically on a rigid slab, with imaginary modes and those under 50 cm⁻¹ raised to that, which understates the entropy of what is loosely bound.", "°C": [200, 300, 400], "forward": {"rev-vdW-DF2_zero_point_change_to_the_top_eV": -0.01, "rev-vdW-DF2_prefactor_over_the_top_at_300_°C_per_s": "4.5e+12", "log10_rate_constant_per_s": {"rev-vdW-DF2": [11.5, 11.7, 11.9], "r²SCAN+rVV10": [10.8, 11.1, 11.4], "optB88-vdW": [11.9, 12.0, 12.1], "RPBE": [11.2, 11.5, 11.7], "range": [1.1, 0.9, 0.7], "range_without_RPBE": [1.1, 0.9, 0.7]}}, "backward": {"rev-vdW-DF2_zero_point_change_to_the_top_eV": -0.01, "rev-vdW-DF2_prefactor_over_the_top_at_300_°C_per_s": "4.1e+12", "log10_rate_constant_per_s": {"rev-vdW-DF2": [11.8, 12.0, 12.1], "r²SCAN+rVV10": [11.2, 11.5, 11.6], "optB88-vdW": [11.6, 11.8, 11.9], "RPBE": [10.7, 11.1, 11.3], "range": [1.1, 0.9, 0.8], "range_without_RPBE": [0.6, 0.5, 0.5]}}}, "in_rev-vdW-DF2": {"apart": {"SiBrCl*": "Cl to 1 Ti; Si to 1 Si and 2 Ti; Br to 1 Ti", "Br*": "Br to 1 Ti", "SiCl*": "Si to 1 Si and 2 Ti; Cl to 1 Ti"}, "along_the_path": {"before": {"eV_against_the_top_on_the_structures_mesh": -0.12, "parting_Si2–Br3_Å": 2.43, "bonded": "Cl to 1 Ti; Si to 1 Si and 2 Ti; Br to 1 Ti"}, "top": {"eV_against_the_top_on_the_structures_mesh": 0.0, "parting_Si2–Br3_Å": 3.12, "bonded": "Cl to 1 Ti; Si to 1 Si and 2 Ti; Br to 1 Ti"}, "after": {"eV_against_the_top_on_the_structures_mesh": -0.15, "parting_Si2–Br3_Å": 4.33, "bonded": "Cl to 1 Ti; Si to 1 Si and 2 Ti; Br to 1 Ti"}}, "at_the_top": {"bonds_to_the_slab_Å": {"Cl1–Ti(s)": [2.49], "Si2–Ti(s)": [2.49, 2.95], "Si2–Si(s)": [2.93], "Br3–Ti(s)": [2.49]}, "own_bonds_Å": {"Cl1–Si2": 2.22}, "bader_charge_e": -0.81, "bader_charges_e": {"Cl1": -0.7, "Si2": 0.43, "Br3": -0.54}, "work_function_eV": {"clean": 4.59, "with_it": 4.91}, "d_band_centre_of_the_bonded_atoms_when_clean_eV": 1.03, "largest_move_of_a_slab_atom_Å": 0.28, "wavenumbers_cm-1": "75i 43 55 91 121 156 160 204 377", "structure_Å": "Cl1 0.00 0.00 2.17; Si2 2.02 -0.61 1.50; Br3 1.97 -3.62 2.32; Ti(s) -0.04 0.56 -0.26; Ti(s) 2.84 -0.69 -0.85; Si(s) 2.15 1.90 0.00; Ti(s) 2.22 -3.83 -0.15"}}, "run_times": ["a search for a fragment's poses with the learned potential PET-MAD (67 atoms): 276 s on 16 vCPUs (Intel Xeon).", "a search for a step's saddles with the learned potential PET-MAD (67 atoms): 432 s on 16 vCPUs (Intel Xeon).", "rev-vdW-DF2 search for a saddle and its ends in our DFT code, with the learned potential PET-MAD choosing the steps, 2 runs (67 atoms): 177 to 1,809 s each on 16 vCPUs (AMD EPYC, Intel Xeon).", "rev-vdW-DF2 relaxation of a slab in our DFT code (64 atoms): 52 s on 16 vCPUs (Intel Xeon).", "rev-vdW-DF2 single point on a slab in our DFT code, with a search for lower electronic states, 3 runs (64 to 67 atoms): 60 to 280 s each on 16 vCPUs (AMD EPYC, Intel Xeon).", "r²SCAN+rVV10 single point on a slab in our DFT code, with a search for lower electronic states, 2 runs (64 to 67 atoms): 97 to 346 s each on 16 vCPUs (AMD EPYC, Intel Xeon).", "optB88-vdW single point on a slab in our DFT code, with a search for lower electronic states, 2 runs (64 to 67 atoms): 29 to 72 s each on 16 vCPUs (AMD EPYC, Intel Xeon).", "RPBE single point on a slab in our DFT code, with a search for lower electronic states, 2 runs (64 to 67 atoms): 32 to 44 s each on 16 vCPUs (Intel Xeon).", "searches for saddles and their ends with a learned potential, and not DFT (67 atoms): 15 s on one shared H100.", "rev-vdW-DF2 force constants of an adsorbate by finite differences in our DFT code (67 atoms): 174 s on 16 vCPUs (AMD EPYC)."]}